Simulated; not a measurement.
{"formula": "SrCa2BiN", "space_group": "P4/mmm", "property": "point defect", "of": {"defect": "N vacancy"}, "method": {"name": "DD-RSH-CAM supercell at one k-point, with the atoms held where r²SCAN+rVV10 left them after a search in PBEsol, and corrected for its size", "program": "VASP 6.6.1, with our DFT code for the band gap and the permittivities, our DFT code for the step to the valence-band top, and pydefect 0.10.1 for the correction", "known_error": "Seven anion vacancies' levels were 0.2 eV from measured ones on average. Any check of this hybrid's levels against measurement, here or in the notes, used r²SCAN's step from the supercell's highest filled level to the valence-band top. None was repeated with the hybrid's own step, which is used here. That step is calculated in our DFT code, and is taken to be the same in VASP."}, "notes": ["Charges from +3 to +1 were calculated, in a supercell of 50 atoms whose images lie 11.1 Å apart. There, at one mean-value k-point, away from Γ, VASP relaxed five defect structures with PBEsol, and then, with r²SCAN+rVV10, the best at each charge that the defect held. A relaxation stops, often at its first step in the second functional, once it is predicted to gain under 4 meV more in the first or 8 meV in the second, and that gain is counted. One that runs out of steps may have up to 50 meV left. The size correction (after Kumagai and Oba) uses a static permittivity of 24 to 31 by axis, from our DFT code's perturbation theory with r²SCAN. That functional gives this crystal a direct gap of only 0.51 eV, so the permittivity is a rough one, from a coarse k-mesh that avoids the points of high symmetry.", "A shallow level's depth isn't the hybrid's own, since the model takes its mass and permittivity from the study in r²SCAN.", "The remaining notes are on the crystal's structure and ground state.", "The ground state's two gaps alone don't show whether spin–orbit coupling has inverted the bands.", "Without spin–orbit coupling, the gap in r²SCAN+rVV10 of a compound of Pb, Bi or Po can be far wider than the real one, as it is in PbTe and Bi₂Te₃.", "With spin–orbit coupling a gap in r²SCAN+rVV10 is usually too narrow, unless the bands are inverted, so it needn't be nearer the real one than the gap without."], "caution": "Some of these results are doubtful; see the notes after them.", "structure": {"cell": {"a": 4.905, "c": 5.155}, "sites": [["Sr", "1a", 0, 0, 0], ["Ca", "2e", 0, 0.5, 0.5], ["Bi", "1c", 0.5, 0.5, 0], ["N", "1b", 0, 0, 0.5]], "relaxed_in": "r²SCAN+rVV10", "starting_structure": "a calculated one from the Alexandria database"}, "values": {"host_band_gap_eV": 0.83, "stable_charges": [2, 1, 0], "further_charges_may_be_stable": true, "transition_levels": [{"charges": "+2/+1", "above_valence_band_eV": 0.45, "below_conduction_band_eV": 0.38}, {"charges": "+1/0", "above_valence_band_eV": 0.83, "below_conduction_band_eV": 0.0, "kind": "shallow donor"}]}, "ground_state": {"method": "r²SCAN+rVV10", "program": "our DFT code", "energy_above_hull_meV_per_atom": 20, "magnetic_order": "none"}, "notes_on_the_results": {"notes": ["Those differ slightly, which adds to the error of any difference between the runs, and can by itself fail a check.", "VASP then ran DD-RSH-CAM on two of the defect's structures and on the perfect cell, with the atoms held. Those are the states that were stable in r²SCAN or might become so, and the hybrid hasn't tested any other charge. The valence-band top is the perfect cell's highest level, moved by DD-RSH-CAM's own step from its k-point to the true top, and the gap of 0.8 eV is DD-RSH-CAM's by our DFT code. These values leave out spin–orbit coupling, which narrows the ground state's gap by 0.30 eV. The step from the perfect cell's highest filled level to the valence-band top is 0.49 eV, by two DD-RSH-CAM runs in our DFT code on r²SCAN+rVV10's structures: the perfect supercell at its one k-point, and the crystal's own cell on a k-mesh. Having only one k-point shifts that level, usually downwards through the exact exchange, and counting the step from it cancels that error. DD-RSH-CAM's share of exact exchange falls from 100% at short range to 10% at long range, which is the inverse of the crystal's electronic permittivity, and is half way between at 0.4 Å.", "As the Fermi level rises through the gap, the defect's charge goes from +2 to +1, then 0. (+2/+1) lies 0.45 eV above the valence-band top and 0.38 eV below the conduction-band bottom. (+1/0) is shallow: no supercell had that charge, and a hydrogen-like model with a calculated band mass of 0.23 free-electron masses binds it by under 0.01 eV. No negative state was found to be stable in the gap.", "Counting from the valence-band top, the study from r²SCAN+rVV10's energies, in HSE06's gap of 0.8 eV, has (+2/+1) at 0.57 eV; (+1/0) shallow, under 0.01 eV from the conduction-band bottom by a hydrogen-like model. That puts (+2/+1) 0.26 eV below HSE06's conduction-band bottom.", "At a charge of +2, with one unpaired electron and 62% of the atoms' spin on two Sr, four Ca and two N, its 4 nearest Ca (at first 2.45 Å away) move about 0.2 Å outwards, and its 2 nearest Sr (at first 2.58 Å away) move about 0.1 Å outwards. At a charge of +1, its 4 nearest Ca (at first 2.45 Å away) move about 0.15 Å outwards, and its 2 nearest Sr (at first 2.58 Å away) move about 0.1 Å outwards.", "No run was made at a charge of 0, so a deeper state there isn't ruled out. No run was made at a negative charge, since the search stops where PBEsol shows no level of the defect's own for more electrons, so such a state isn't ruled out."]}, "run_times": {"this_property": ["Our DFT code, r²SCAN DFPT permittivity and Born charges with their ground state (5 atoms, 320 k-points, 3,211-point k-mesh for the density and further k-points of its own for the field's response): 25 s on 16 vCPUs (AMD EPYC).", "Our DFT code, RPA@r²SCAN dielectric matrix at one q-point with its ground state (5 atoms, 4 k-points, 1,113 empty bands, 150 eV screening cutoff): 13 s on 16 vCPUs (Intel Xeon).", "Our DFT code, DD-RSH-CAM single point (5 atoms, 128 k-points): 17 s on 16 vCPUs (Intel Xeon).", "Our DFT code, r²SCAN single point, 2 runs (5 atoms): 6 s (5×5×5 k-mesh) and 8 s (320 k-points) on 4 vCPUs (AMD EPYC).", "Our DFT code, r²SCAN single point with band energies, 2 runs (5 atoms, 192 k-points): 6 s (bands at 3 k-points) and 10 s (bands at 113 k-points) on 4 vCPUs (AMD EPYC).", "Our DFT code, HSE06 single point (5 atoms, 128 k-points): 16 s on 16 vCPUs (Intel Xeon).", "Our DFT code, r²SCAN single point with band energies (5 atoms, 216 k-points, bands at 4 k-points): 5 s on 4 vCPUs (Intel Xeon).", "Our DFT code, r²SCAN DFPT permittivity and Born charges with their ground state (5 atoms, 5×5×5 k-mesh): 3.0 min on 4 vCPUs (Intel Xeon).", "Our DFT code, r²SCAN DFPT Γ-point phonons with their ground state (5 atoms, 5×5×5 k-mesh): 9.0 min on 4 vCPUs (Intel Xeon).", "pydefect, finite-size charge corrections, 10 runs: 2 to 3 s each on 4 vCPUs, summing to 21 s.", "Our DFT code, DD-RSH-CAM single point of the perfect supercell for the step to the valence-band top (50 atoms, 1 k-point): 24 s on 16 vCPUs (Intel Xeon).", "Our DFT code, DD-RSH-CAM single point with band edges for the step to the valence-band top (5 atoms, 125 k-points): 9 s on 16 vCPUs (Intel Xeon).", "Its runs, timed or not, include those on the perfect crystal, and the semilocal search for the defect's structures."]}}